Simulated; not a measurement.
{"formula": "Yb2O2(SO4)", "space_group": "C2/c", "property": "orbital make-up of the electronic states", "method": {"name": "r²SCAN, with Löwdin's projections of the states", "program": "our DFT code", "known_error": "In our tests on 61 crystals, our DFT code and VASP agreed within 0.05 eV on a centre and 1 point on a share nine times in ten, but another choice of orbitals often changes a share by 10 to 60% of itself, and typically moves a centre by 0.1 eV, or by 0.3 for an early metal's d and 0.7 for a metal's p."}, "notes": ["Our DFT code projects the states on free atoms' orbitals, made orthogonal by Löwdin's method, and our own script averages over energy, so counts and shares are approximate.", "A shell's centre is the mean energy of the middle 80% of its filled states, over all its element's atoms, and its marks are the means around their 10% and 90% points. Its count includes its share of the bonds, so a formally empty shell has one too.", "What a shell has below the lowest energy that is counted, as in the 2s bands of N, O and F, is left out, so its count can be short.", "Energies are from the valence-band top, and states are counted down to −12 eV. A shell may have gaps between its marks, so its centre is a mean and needn't be a level. Weight in a distant band can pull a mark far out, and the centre too.", "The shares of the highest filled and the lowest empty state are means over any states that are degenerate with them. Those within 0.3 eV can differ, since a flatter band nearby can outweigh that state.", "The rest of the states lies in shells that aren't named, such as most elements' outer s, or in no orbital, as between the atoms. Most metals' empty p shells aren't projected on, so their neighbours' counts and shares take in part of that weight.", "The d shell of Yb is wide enough to take in part of the neighbours' states, so its weight in the filled states can be too high.", "These states are calculated without spin–orbit coupling, which would split Yb 4f.", "The remaining notes are on the crystal's structure and ground state.", "r²SCAN binds trivalent Yb too weakly, by about 0.6 eV for each Yb atom beyond its usual error, and divalent YbCl₂ by 0.4, in our tests against measurement. It also puts Yb's filled 4f levels too high, which narrows the gap of a compound of divalent Yb or closes it.", "Beside the open 4f shell of trivalent Ce, Eu or Yb, the gap in r²SCAN usually opens at the 4f levels, and was 4 to 8 times too narrow in our tests on five oxides.", "r²SCAN can choose the wrong magnetic order, or give one to a crystal that really has none."], "caution": "The crystal's structure or ground state is in some doubt; see the notes after the results.", "values": {"filled_shells": {"Yb 5d": {"electrons_per_atom": 1.2, "centre_eV": -3.37, "lower_mark_eV": -7.6, "upper_mark_eV": -1.3}, "Yb 4f": {"electrons_per_atom": 13.1, "centre_eV": -1.61, "lower_mark_eV": -2.7, "upper_mark_eV": -0.6}, "S 3p": {"electrons_per_atom": 1.2, "centre_eV": -7.59, "lower_mark_eV": -8.2, "upper_mark_eV": -5.6}, "O 2p": {"electrons_per_atom": 4.9, "centre_eV": -3.37, "lower_mark_eV": -7.4, "upper_mark_eV": -1.1}}, "shares_within_0.3_eV_of_the_valence_band_top_percent": {"Yb 4f": 56, "O 2p": 40, "Yb 5d": 2, "the rest": 2}, "shares_within_0.3_eV_of_the_conduction_band_bottom_percent": {"Yb 4f": 90, "O 2p": 8, "Yb 5d": 1, "the rest": 1}, "shares_of_the_highest_filled_state_percent": {"O 2p": 48, "Yb 4f": 47, "Yb 5d": 4, "the rest": 1}, "shares_of_the_lowest_empty_state_percent": {"Yb 4f": 98, "O 2p": 1, "Yb 5d": 1}, "other_spins_edge_below_the_valence_band_top_eV": 0.44, "other_spins_edge_above_the_conduction_band_bottom_eV": 5.36, "top_and_bottom_have_opposite_spins": false}, "structure": {"cell": {"a": 13.239, "b": 4.105, "c": 7.899, "beta": 108.11}, "sites": [["Yb", "8f", 0.1715, 0.0118, 0.084], ["S", "4e", 0, 0.4475, 0.25], ["O", "8f", 0, 0.2325, 0.0986], ["O", "8f", 0.0958, 0.3497, 0.7997], ["O", "8f", 0.2447, 0.4774, 0.6228]], "relaxed_in": "r²SCAN", "starting_structure": "a guess, made by putting other elements into another crystal's structure, and relaxing or resizing it with learned potentials"}, "ground_state": {"method": "r²SCAN", "program": "our DFT code", "energy_above_hull_meV_per_atom": 0, "magnetic_order": "ferromagnetic", "kind_of_order_is_decided_in_this_method": false}, "notes_on_the_results": {"notes": ["The remaining notes are on the crystal's structure and ground state.", "Learned potentials relaxed some other structures of this formula and put them higher, and DFT didn't calculate them, so one may still be lower.", "The magnetic order is undecided, since the lowest states are too close to rank with confidence."]}, "run_times": {"this_property": ["Our DFT code, r²SCAN single point with density of states (18 atoms, 256 k-points, 1,568-point k-mesh for the density of states, spin-polarised): 5.1 min on 16 vCPUs (Intel Xeon)."]}}